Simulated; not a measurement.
{"formula": "Ta4AlC3", "space_group": "P6_3/mmc", "property": "a first look at the mean thermal expansion and, from orthorhombic up, each axis's", "method": {"name": "quasi-harmonic phonons in a learned potential, starting from the crystal as relaxed in r²SCAN", "program": "the learned potential PET-MAD", "settings": {"potential": "PET-MAD"}, "run_in": "PET-MAD", "by_quantity": ["Grüneisen parameter: PET-MAD, quasi-harmonic to first order, on a structure that the potential relaxed and DFT didn't, at 300 K", "heat capacity: PET-MAD, quasi-harmonic to first order, at constant pressure, on a structure that the potential relaxed and DFT didn't, at 300 K", "linear thermal expansion: PET-MAD, quasi-harmonic to first order, on a structure that the potential relaxed and DFT didn't, at 300 K; a mean over directions", "mean linear thermal expansion: PET-MAD, quasi-harmonic to first order, on a structure that the potential relaxed and DFT didn't; a mean over directions"], "in_general": "The potential, not DFT, relaxes the crystal, whose phonons are calculated with it pulled and pushed. Grüneisen's relation gives the expansion, at the volume of 0 K. A potential's phonons can change erratically with strain. Which axis expands most is often wrong. The potential gives the forces and stresses. Our own scripts relax the crystal and take its compliance and force constants by finite differences, phonopy interpolates those, and the scripts sum over the modes.", "caveats": ["This first-order formula was chosen here over the full quasi-harmonic one because it matched measured expansions better, and this crystal may have been among those compared.", "Two forms have this group. This is β, with some Ta in trigonal prisms of C, and α is calculated apart."]}, "notes": ["Thermal expansion, quasi-harmonic to first order, in the learned potential PET-MAD, which learned r²SCAN. The potential itself relaxed the crystal, to 12.72 Å³ per atom, and every value here is for that structure, which DFT didn't relax. The phonons are on a dense mesh, with the crystal pulled and pushed a little. The axes are those of its cell in P6_3/mmc, with a = 3.09 and c = 24.63 Å. The values along them are very unsure: the length of our pulls alone can part two equivalent directions by 10 × 10⁻⁶/K, as it did when hcp Zr was treated as orthorhombic. It leaves out electrons, spins, defects, melting and other changes of phase, and any anharmonicity beyond the modes' shift with strain."], "caution": "Some of these results are doubtful; see the notes after them.", "values": {"mean_linear_thermal_expansion_at_300_K_by_a_learned_potential_in_10⁻⁶/K": 6.1, "mean_linear_thermal_expansion_from_300_to_1000_K_by_a_learned_potential_in_10⁻⁶/K": 7.0, "mean_Grüneisen_parameter_at_300_K_by_a_learned_potential": 1.35, "thermal_pressure_coefficient_at_300_K_by_a_learned_potential_in_MPa/K": 3.48, "Reuss_bulk_modulus_at_300_K_by_a_learned_potential_in_GPa": null, "heat_capacity_at_constant_pressure_at_300_K_by_a_learned_potential_in_J/(K·mol_of_atoms)": 20.0, "thermal_expansion_along_a_at_300_K_by_a_learned_potential_in_10⁻⁶/K": 9.1, "thermal_expansion_along_b_at_300_K_by_a_learned_potential_in_10⁻⁶/K": 9.1, "thermal_expansion_along_c_at_300_K_by_a_learned_potential_in_10⁻⁶/K": 0.1}, "structure": {"cell": {"a": 3.089, "c": 24.614}, "sites": [["Ta", "4f", "1/3", "2/3", 0.0547], ["Ta", "4f", "1/3", "2/3", 0.6593], ["Al", "2c", "1/3", "2/3", 0.25], ["C", "2a", 0, 0, 0], ["C", "4e", 0, 0, 0.1104]], "relaxed_in": "r²SCAN", "starting_structure": "a calculated one from the Materials Project"}, "notes_on_the_results": {"notes": ["At 300 K the mean linear coefficient is 6.1 × 10⁻⁶/K: 9.1 across c and 0.1 along c. The mean coefficient is 3.6 at 100 K, 5.2 at 200 K, 6.6 at 400 K, 6.9 at 500 K, 7.1 at 700 K, 7.3 at 1000 K and 7.3 at 1300 K, and averages 7.0 from 300 to 1000 K. The modes and the stiffness are kept as at 0 K, so a real crystal's coefficient usually rises further when hot.", "At 300 K the coefficient is the mean Grüneisen parameter, 1.35, times the heat capacity, 2.57 J/(K cm³), over three times the bulk modulus, 190.2 GPa by Reuss's bound, all at the volume that zero-point motion gives at 0 K. The first two multiply to the thermal pressure coefficient, by which the pressure rises at fixed volume: 3.48 MPa/K.", "The lowest third of the modes, at 111 cm⁻¹ on average and with 97% of their kinetic energy on Ta, have a Grüneisen parameter of 1.53, and add 2.8 × 10⁻⁶/K to the mean coefficient. For the middle third (234 cm⁻¹, 52% on Ta) those are 1.31 and 2.2, and for the highest (603 cm⁻¹, 99% on C) 1.08 and 1.1.", "If the cell were held, the thermal pressure would grow by 4.23 across c and 2.42 along c, in MPa/K. The compliances that turn that into strain, at the volume of 0 K, are S₁₁ + S₁₂ = 2.98, S₁₃ = −1.44 and S₃₃ = 5.06 per TPa.", "Zero-point motion changes the static crystal's volume by +0.48%, and warming to 300 K by a further +0.35%. The bulk modulus, 179.8 GPa in the static crystal, rises with that, where a crystal's usually falls. So the 197.5 GPa that it comes to when warm isn't counted as a result, and the coefficients, which are divided by it, are less sure. The heat capacity at 300 K is 19.8 J/(K·mol of atoms) at constant volume, and 20.0 at constant pressure."], "on_the_method": {"caveats": ["The phonons are on a dense mesh, with the crystal pulled and pushed a little. The axes are those of its cell in P6_3/mmc, with a = 3.09 and c = 24.63 Å. The values along them are very unsure: the length of our pulls alone can part two equivalent directions by 10 × 10⁻⁶/K, as it did when hcp Zr was treated as orthorhombic. It leaves out electrons, spins, defects, melting and other changes of phase, and any anharmonicity beyond the modes' shift with strain."]}}, "run_times": {"this_calculation": ["The learned potential PET-MAD, relaxation (16 atoms): 17 s on 4 vCPUs (AMD EPYC).", "The learned potential PET-MAD, relaxation, and quasi-harmonic phonons in supercells (16-atom unit cell): 11 min on 4 vCPUs (AMD EPYC).", "Together these used 43 vCPU-minutes."]}}